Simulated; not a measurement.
{"property": "energy of a planar fault", "host": "BN", "host_structure": "zinc-blende", "fault": "antiphase boundary on (1 1 0)", "series": ["The antiphase boundary on (1 1 0) in zinc-blende crystals", "Planar faults in zinc-blende BN"], "definition": "The energy is the excess over the perfect crystal, for each unit of the fault's area. The two elements change places across the boundary, so that as built like atoms bond, as many of each. As it relaxed, its two sides moved 0.2 Å sideways from the ideal structure's.", "method": "r²SCAN, with plane waves and PAW, in a periodic cell of 92 atoms with no vacuum, and two boundaries in its 59 Å. The learned potential PET-MAD relaxed 4 shaken starts, and 4 in cells doubled in the plane. r²SCAN relaxed the ideal structure, the potential's lowest and a shake of the best, with the atoms and the cell's third vector free. No atom was added or removed. The plane waves faded out smoothly about a cutoff of 510 eV, with Gaussian smearing of 0.01 eV, and energies are taken to zero width. It was relaxed on 11×8×1 k-points, and its energy is on 18×13×1. The DFT code's search for lower electronic states ran on each final structure, and included magnetic ones. HSE06, PBEsol and LDA repeated it as single points on r²SCAN's structures, at 480, 480 and 480 eV. The structures were scaled by 0.999 for PBEsol and 0.992 for LDA, which brings the pure host to that functional's own volume. HSE06 took the coarser mesh, and its energies add r²SCAN's change from that to the finer one. TASK gave band edges alone. There is no spin–orbit coupling, and no vibration or temperature. Neighbours are listed out to 1.91 Å, or to 1.22 times the nearest one's distance if that is more.", "known_errors": "Boundaries of this sort haven't been checked against measurements. Cells half as long again moved 14 faults' energies by 1.2 mJ/m² (0.5%) on average, and at most by 9 (2.5%). A search with about three times the starts changed none of 19 boundaries drawn at random.", "fault_energy_mJ_per_m2": {"r2SCAN": 6168, "HSE06": 6112, "PBEsol": 5817, "LDA": 5983}, "agreement": "The methods agree on the sign. They span 351, or 6% of their mean size.", "band_edges": {"about": "These are one-electron levels of the repeated cell, with no exciton. Each shift is from the perfect crystal's edge, aligned by the atoms' potentials midway between faults, and a narrowing over the gap means that the bands overlap. r²SCAN looked for the edges at the crystal's valleys and along lines of the plane's zone, and the other functionals took its best k-points, which are in the cell's first two reciprocal vectors. A share is a level's within 4 Å of a fault's middle, where 26% of the atoms lie. A level that the fault binds weakly or repels depends on the faults' spacing. A shift away from the gap comes from the repetition, and a lone fault has none. Against 12 measured falls of an exciton's energy at stacking faults, HSE06's narrowing had a median error of 23% (0.03 eV). It was within 15% for six of seven faults in 4H-SiC and 78% too large for the (4,1) fault, and 31 to 52% too small in GaN, ZnO and GaAs. Other boundaries' levels weren't checked. Cells half as long again moved five narrowings by 0.02 eV (14%) on average, and more than doubled 3C-SiC's, which is polar.", "HSE06": {"perfect_gap_eV": 5.789, "narrowing_eV": 1.282, "last_filled_level": {"shift_eV": 1.229, "share_near_a_fault": 0.91, "k_in_the_plane": [0.0, 0.0]}, "first_empty_level": {"shift_eV": -0.053, "share_near_a_fault": 0.4, "k_in_the_plane": [0.5, 0.0]}}, "r2SCAN": {"perfect_gap_eV": 4.996, "narrowing_eV": 1.309, "last_filled_level": {"shift_eV": 1.251, "share_near_a_fault": 0.91, "k_in_the_plane": [0.0, 0.0]}, "first_empty_level": {"shift_eV": -0.059, "share_near_a_fault": 0.41, "k_in_the_plane": [0.5, 0.0]}}, "TASK": {"perfect_gap_eV": 5.441, "narrowing_eV": 1.516, "last_filled_level": {"shift_eV": 1.438, "share_near_a_fault": 0.92, "k_in_the_plane": [0.0, 0.0]}, "first_empty_level": {"shift_eV": -0.077, "share_near_a_fault": 0.45, "k_in_the_plane": [0.5, 0.0]}}, "agreement_on_the_narrowing": "The methods agree on the sign. They span 0.234, or 17% of their mean size."}, "at_the_fault_r2SCAN": {"energy_for_each_cell_of_the_plane_meV": 3547.2, "area_of_that_cell_ang2": 9.21, "on_the_coarser_mesh_mJ_per_m2": 6168, "expansion_along_the_normal_ang": 0.069, "nearest_inequivalent_atoms": [{"element": "N", "height_ang": -4.51, "neighbours_ang": "4 B at 1.561", "bader_charge_e": -2.26}, {"element": "B", "height_ang": -4.5, "neighbours_ang": "3 N at 1.563, 1 N at 1.571", "bader_charge_e": 2.26}, {"element": "B", "height_ang": -3.23, "neighbours_ang": "1 N at 1.547, 3 N at 1.562", "bader_charge_e": 2.27}, {"element": "N", "height_ang": -3.22, "neighbours_ang": "2 B at 1.562, 2 B at 1.571", "bader_charge_e": -2.25}, {"element": "N", "height_ang": -1.97, "neighbours_ang": "1 B at 1.547, 3 B at 1.555", "bader_charge_e": -2.27}, {"element": "B", "height_ang": -1.94, "neighbours_ang": "2 N at 1.556, 1 N at 1.570, 1 N at 1.586", "bader_charge_e": 2.26}, {"element": "B", "height_ang": -0.67, "neighbours_ang": "1 N at 1.552, 2 N at 1.579, 1 B at 1.685", "bader_charge_e": 1.52}, {"element": "N", "height_ang": -0.67, "neighbours_ang": "1 N at 1.522, 2 B at 1.579, 1 B at 1.586", "bader_charge_e": -1.53}]}, "starts_on_the_coarser_mesh_r2SCAN": [{"start": "the ideal structure", "atoms": 92, "energy_mJ_per_m2": 6168, "sideways_move_from_the_ideal_ang": 0.24, "ended": "as the one given"}, {"start": "the potential's lowest", "atoms": 92, "energy_mJ_per_m2": 6168, "sideways_move_from_the_ideal_ang": 0.24}, {"start": "a shake of the best", "atoms": 92, "energy_mJ_per_m2": 6168, "sideways_move_from_the_ideal_ang": 0.24}], "perfect_crystal_r2SCAN": {"space_group": "F-43m (216)", "unstrained_cell_to_which_the_indices_refer": {"a_ang": 3.61, "b_ang": 3.61, "c_ang": 3.61, "alpha": 90.0, "beta": 90.0, "gamma": 90.0}, "bulk_modulus_at_fixed_shape_and_sites_GPa": 391, "unstrained_gap_eV": 5.0, "atoms": [{"element": "B", "neighbours_ang": "4 N at 1.563", "bader_charge_e": 2.26}, {"element": "N", "neighbours_ang": "4 B at 1.563", "bader_charge_e": -2.26}]}, "structure_r2SCAN": {"space_group": "Pmma (51)", "cell_ang": [[2.552, 0.0, 0.0], [0.0, 3.61, 0.0], [0.0, 0.0, 58.844]], "atoms_ang": ["B 1.276 1.923 0.567", "N 0.000 2.826 0.567", "B 0.000 0.119 1.844", "N 1.276 1.021 1.844", "B 1.276 1.923 3.120", "N 0.000 2.826 3.120", "B 0.000 0.118 4.396", "N 1.276 1.021 4.396", "B 1.276 1.923 5.672", "N 0.000 2.826 5.673", "B 0.000 0.119 6.949", "N 1.276 1.021 6.948", "B 1.276 1.923 8.223", "N 0.000 2.825 8.227", "B 0.000 0.120 9.503", "N 1.276 1.021 9.496", "B 1.276 1.922 10.772", "N 0.000 2.823 10.786", "B 0.000 0.131 12.061", "N 1.276 1.021 12.030", "B 1.276 1.864 13.332", "N 0.000 2.795 13.334", "N 0.000 -0.088 14.671", "B 1.276 0.843 14.672", "N 1.276 1.687 15.975", "B 0.000 2.576 15.944", "N 0.000 -0.116 17.218", "B 1.276 0.785 17.233", "N 1.276 1.686 18.508", "B 0.000 2.587 18.501", "N 0.000 -0.118 19.778", "B 1.276 0.784 19.781", "N 1.276 1.686 21.057", "B 0.000 2.589 21.056", "N 0.000 -0.118 22.332", "B 1.276 0.784 22.333", "N 1.276 1.686 23.609", "B 0.000 2.589 23.608", "N 0.000 -0.118 24.885", "B 1.276 0.784 24.885", "N 1.276 1.686 26.161", "B 0.000 2.589 26.161", "N 0.000 -0.119 27.437", "B 1.276 0.784 27.437", "N 1.276 1.686 28.713", "B 0.000 2.589 28.713", "N 0.000 -0.119 29.990", "B 1.276 0.784 29.990", "N 1.276 1.686 31.266", "B 0.000 2.589 31.266", "N 0.000 -0.118 32.542", "B 1.276 0.784 32.542", "N 1.276 1.686 33.818", "B 0.000 2.589 33.818", "N 0.000 -0.118 35.095", "B 1.276 0.784 35.094", "N 1.276 1.686 36.370", "B 0.000 2.589 36.371", "N 0.000 -0.118 37.649", "B 1.276 0.784 37.645", "N 1.276 1.686 38.918", "B 0.000 2.587 38.925", "N 0.000 -0.116 40.208", "B 1.276 0.785 40.194", "N 1.276 1.687 41.452", "B 0.000 2.576 41.483", "N 0.000 -0.088 42.756", "B 1.276 0.843 42.754", "B 1.276 1.864 44.094", "N 0.000 2.795 44.093", "B 0.000 0.131 45.366", "N 1.276 1.021 45.397", "B 1.276 1.922 46.655", "N 0.000 2.823 46.640", "B 0.000 0.120 47.924", "N 1.276 1.021 47.930", "B 1.276 1.923 49.203", "N 0.000 2.825 49.200", "B 0.000 0.119 50.478", "N 1.276 1.021 50.479", "B 1.276 1.923 51.755", "N 0.000 2.826 51.754", "B 0.000 0.118 53.030", "N 1.276 1.021 53.031", "B 1.276 1.923 54.307", "N 0.000 2.826 54.307", "B 0.000 0.119 55.583", "N 1.276 1.021 55.583", "B 1.276 1.923 56.859", "N 0.000 2.826 56.859", "B 0.000 0.119 58.135", "N 1.276 1.021 58.135"]}, "run_times": ["r²SCAN relaxation of the perfect crystal, in the DFT code (2 atoms): 6 s on 8 vCPUs (AMD EPYC).", "a search of a boundary's structures on the learned potential PET-MAD (92 atoms): 95 s on 16 vCPUs (AMD EPYC).", "r²SCAN relaxation of a fault, with single points of it and of the perfect crystal, in the DFT code (92 atoms): 1,426 s on 16 vCPUs (AMD EPYC).", "HSE06 single points on r²SCAN's structures, in the DFT code (92 atoms): 832 s on 32 vCPUs (AMD EPYC 9755).", "PBEsol search for the perfect crystal's volume, in the DFT code (2 atoms): 4 s on 8 vCPUs (AMD EPYC).", "PBEsol single points on r²SCAN's structures, in the DFT code, 2 runs (92 atoms): 86 to 192 s each on 16 vCPUs (AMD EPYC, Intel Xeon).", "LDA search for the perfect crystal's volume, in the DFT code (2 atoms): 3 s on 8 vCPUs (AMD EPYC).", "LDA single points on r²SCAN's structures, in the DFT code, 2 runs (92 atoms): 158 to 199 s each on 16 vCPUs (AMD EPYC 9755, Intel Xeon).", "TASK single points on r²SCAN's structures, in the DFT code, 2 runs (92 atoms): 73 to 383 s each on 16 vCPUs (AMD EPYC, Intel Xeon)."]}